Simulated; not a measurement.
{"film": "amorphous In–Ga–Zn oxide (In:Ga:Zn = 5:1:3)", "defect": "one added H", "method": "Plane-wave PAW DFT in VASP 6.6.1, with the potentials In_d, Ga_d_GW, Zn, O and H, at 450 eV, in a periodic amorphous cell of about 72 metal atoms, made self-consistent at the one k-point (¼, ¼, ¼). Each run begins with a rough one in PBEsol, which in a charged cell gives a BRMIX warning, as it starts from neutral atoms. Every run is a single point at a structure that r²SCAN relaxed in our DFT code, in a cell that a learned potential had quenched. A defect's structure is a minimum from a search about one site. It needn't be the lowest there, nor its charge the stable one. The cell has one defect for about 100 O, and a uniform background cancels any charge. Its O are matched to the perfect film's by the least movement, which also names any vacant site, and a distance from the defect is from the nearest of that site and its H. r²SCAN and LAK are meta-GGAs, and HSE06 is a screened hybrid. A quadrupole coupling, as NMR sees it, is C_Q = eQV_zz/h, where V_zz is the largest principal value in size of the electric field gradient at the nucleus, with the atoms at rest and no spin. η is that tensor's asymmetry, from 0 to 1, and near 1 the sign of C_Q means little. Q is 2.85783 for ²H, −25.58 for ¹⁷O, 772 for ¹¹⁵In, 107 for ⁷¹Ga and 122 for ⁶⁷Zn, in mb (Pyykkö, Mol. Phys. 116, 1328, 2018), the last good to 8%. The cores are frozen, so their polarisation is left out. The atoms described are any H, any hydroxyl's O, the nearest metal to any H on metal and, where electrons are trapped, the nearby metal or pair of metals whose spheres gain most s electrons in r²SCAN. Beside an H, those must also match the metals that hold the electrons in our DFT code. If that leaves no O or no metal, the most changed one is added, which is that within 4 Å whose 1s level the defect moves most, up or down. In, Ga and Zn count as bonded to O within 2.65, 2.35 and 2.5 Å, and to H within 2.45, 2.2 and 2.25, and H to O within 1.3.", "film's_making": "The film is modelled by 6 cubic, periodic and stoichiometric cells of 168 atoms, with no surface and no hydrogen of their own. A learned potential cooled each from a melt, at 10 K/ps from 1,900 to 700 K, at no pressure. 2 more of this film's cells were dropped for beginning to crystallise. r²SCAN relaxed the cells to zero pressure, though a cube keeps a shear stress of about 1 GPa, and aged them: it put a vacancy (neutral, and +2) or a proton at each O, or a hydride beside each metal atom, relaxed, undid that and relaxed again, and kept any form that was over 0.04 eV lower with no O–O or metal–metal bond. A wider search can still find lower ones. A sputtered or ALD film isn't made so, and its structure may differ.", "known_errors": "Against PySCF's r²SCAN with all electrons in 11 small molecules, the gradients at In, Ga and Zn were on average 10 to 12% too small with the usual potentials, and 2 to 4% with semicore ones, which free the next s and p shells. With either they were about 4% too small at O, and 3% too large at H. In four cells of amorphous InGaZnO₄, semicore potentials raised In's by 10%, Ga's by 9% and Zn's by 4%. No value here is corrected for that. In five defects' cells with the usual potentials, a cutoff of 600 eV or four k-points moved an element's in r²SCAN by under 1% on average. No larger cell was tried, and no second code has repeated a film.", "lab_check": "Against seven measured couplings of Zn, Ga and O in crystalline oxides and hydroxides, r²SCAN's median miss was 20%, which misses our bar of 15%, LAK's 20% and HSE06's 18%. r²SCAN's were 20 to 26% too small at three Ga, 43% at the one Zn, and up to 17% too large at three O. With semicore potentials, which we tried afterwards, its median miss was 18%. We found none at In or H, or in a film.", "series": "Quadrupole couplings: added H atoms in amorphous In–Ga–Zn oxide (In:Ga:Zn = 5:1:3)", "cell": {"name": "cell 6, site 130", "atoms_with_no_defect": "In40 Ga8 Zn24 O96", "side_Å": 12.89, "film's_density_g/cm³": 6.31}, "charge": "+1", "hydrogen_is": "a hydroxyl", "atoms_within_4_Å_of_the_defect_or_described_below,_by_their_numbers_in_this_cell,_xyz_in_Å": "H 168: 0.00 0.00 0.00; O 130: -0.88 0.48 0.13; O 109: 1.36 -0.79 -0.38; In 22: -1.38 0.85 -1.89; O 91: 0.50 -1.55 1.92; In 5: 0.15 -2.55 -0.24; Zn 50: -0.28 0.20 2.57; Zn 58: -2.47 -0.64 1.00; In 30: 2.16 1.58 0.59; O 102: 0.03 -0.70 -2.89; O 74: -1.90 -2.42 0.00; Zn 63: 2.39 -1.61 1.17; In 25: 2.08 -0.47 -2.33; O 111: 1.13 1.61 2.53; O 95: 2.61 1.41 -1.46; O 134: -0.21 2.66 -2.02; O 119: -2.22 0.83 2.37; In 38: -2.41 2.45 1.10; O 114: -2.67 -0.83 -2.28; O 164: 3.25 0.15 1.75; O 159: -3.11 2.03 -1.00; O 154: 1.39 3.64 0.60", "nuclei": [{"nucleus": "²H of atom 168", "is": "a hydroxyl's H", "neighbours_(and_how_many_O_each_metal_has)": "nearest O at 1.008 and 1.62 Å; its O has In at 2.11 Å (6 O), Zn at 2.13 Å (5 O)", "C_Q_MHz": {"r²SCAN": 0.174, "LAK": 0.17, "HSE06": 0.174}, "η": {"r²SCAN": 0.01, "LAK": 0.01, "HSE06": 0.01}}, {"nucleus": "¹⁷O of atom 130", "is": "a hydroxyl's O", "neighbours_(and_how_many_O_each_metal_has)": "In at 2.11 Å (6 O), Zn at 2.13 Å (5 O); H at 1.008 Å", "from_the_defect_Å": 1.01, "in_the_perfect_film": "In at 2.12 Å (6 O), In at 2.24 Å (6 O), In at 2.24 Å (6 O), Zn at 2.48 Å (5 O)", "moved_from_there_Å": 0.6, "in_the_perfect_film_in_r²SCAN": {"C_Q_MHz": 2.94, "η": 0.68}, "C_Q_MHz": {"r²SCAN": -4.33, "LAK": -4.59, "HSE06": -4.39}, "η": {"r²SCAN": 0.63, "LAK": 0.5, "HSE06": 0.69}}, {"nucleus": "¹¹⁵In of atom 38", "is": "the most changed metal within 4 Å", "neighbours": "O at 2.07, 2.13, 2.14, 2.16 and 2.26 Å; nearest metal Zn at 3.09 Å", "from_the_defect_Å": 3.61, "in_the_perfect_film": "O at 2.11, 2.14, 2.15, 2.24, 2.27 and 2.27 Å; nearest metal Zn at 3.05 Å", "moved_from_there_Å": 0.19, "in_the_perfect_film_in_r²SCAN": {"C_Q_MHz": -170, "η": 0.72}, "C_Q_MHz": {"r²SCAN": 270, "LAK": 266, "HSE06": 282}, "η": {"r²SCAN": 0.78, "LAK": 0.79, "HSE06": 0.8}}], "other_atoms_within_4_Å": {"columns": "the atom (and its neighbours), its distance from the defect in Å, C_Q in MHz in the perfect film in r²SCAN, the same here in r²SCAN, LAK and HSE06, and η here in r²SCAN", "rows": ["O 109 (In2Zn, was In3Zn) 1.62 -2.77 -2.10 -2.03 -2.25 0.28", "In 22 (6 O) 2.49 181 205 203 214 0.40", "O 91 (In2Zn2) 2.52 2.24 -2.10 -2.08 -2.12 0.80", "In 5 (5 O) 2.56 231 242 239 255 0.85", "Zn 50 (4 O, was 5 O) 2.60 9.6 12.4 12.8 12.6 0.61", "Zn 58 (5 O, was 4 O) 2.74 -20.4 24.1 24.6 24.1 0.35", "In 30 (5 O, was 6 O) 2.74 -147 289 286 304 0.56", "O 102 (In2Zn2) 2.97 2.63 2.78 2.68 2.91 0.75", "O 74 (In2Zn2) 3.07 2.47 -2.32 -2.19 -2.44 0.81", "Zn 63 (5 O) 3.11 18.2 -20.2 -20.6 -21.1 0.71", "In 25 (5 O, was 6 O) 3.15 -127 -98 -98 -105 0.51", "O 111 (In3Zn) 3.21 -2.16 1.93 1.86 1.98 0.56", "O 95 (In4) 3.31 -1.55 -1.59 -1.48 -1.68 0.47", "O 134 (In3) 3.35 4.22 4.54 4.14 4.87 0.50", "O 119 (InZn3) 3.35 2.47 2.81 2.67 2.96 0.82", "O 114 (InGaZn) 3.61 5.42 5.37 5.08 5.58 0.08", "O 164 (In3Zn) 3.70 1.78 1.84 1.78 1.99 0.70", "O 159 (In4) 3.85 2.35 1.91 1.79 1.99 0.56", "O 154 (In3Ga) 3.95 -1.14 1.25 1.09 1.41 0.51"]}, "run_times": ["r²SCAN ground state, with core levels and field gradients, in VASP, 2 runs (168 to 169 atoms): 761 to 766 s each on 16 vCPUs (AMD EPYC).", "LAK ground state, with core levels and field gradients, in VASP (169 atoms): 1,057 s on 16 vCPUs (AMD EPYC).", "HSE06 ground state, with core levels and field gradients, in VASP (169 atoms): 2,532 s on 16 vCPUs (Intel Xeon)."]}